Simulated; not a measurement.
{"formula": "Ni2Si", "space_group": "Pnma", "property": "relaxed structure and ground state", "method": {"name": "r²SCANh", "program": "dft", "in_general": "The crystal is relaxed with density functional theory in a plane-wave PAW code, using r²SCANh, a hybrid of r²SCAN with a tenth of exact exchange, with spin. DFT starts from a learned potential's guess (PET-MAD or PET-OMat) where that lies near the starting structure, and from the starting structure too where the guess goes far. A few collinear magnetic orders are tried wherever a moment survives, and the relaxation keeps the starting symmetry unless such an order lowers it. All this is at 0 K, for perfectly ordered crystals, without zero-point energy, spin–orbit coupling, a Hubbard U or long-range dispersion forces. Here r²SCAN relaxes each crystal first and searches its magnetic orders. r²SCANh then relaxes it again on a coarser k-mesh, and its energy is corrected to the usual mesh by the change that r²SCAN shows between the two. That leaves an error of about 2 meV per atom in an insulator, and up to 20 in a metal. Where both functionals give a crystal no moments and a gap of over 0.15 eV, and r²SCAN shows that the coarser mesh displaces its structure, that is corrected in the same way.", "caveats": ["Elemental Ni's magnetic order and energy are in doubt, since its d orbitals have several states. In our tests in HSE06, a ferromagnet of lower symmetry lay 0.05 eV per atom below the cubic one that was compared."]}, "notes": ["r²SCANh began from r²SCAN's result, and ran on a coarser k-mesh. Its energy is corrected to the usual mesh by the change that r²SCAN shows between the two, which in a metal leaves it uncertain by 5 to 20 meV per atom.", "Elemental Ni's magnetic order and energy are in doubt, since its d orbitals have several states. In our tests in HSE06, a ferromagnet of lower symmetry lay 0.05 eV per atom below the cubic one that was compared."], "values": {"volume_Å3_per_atom": 10.58, "density_g_per_cm3": 7.61, "formation_energy_eV_per_atom": -0.554, "band_gap_eV": 0.0, "magnetic_order": "none"}, "structure": {"cell": {"a": 5.012, "b": 3.65, "c": 6.94}, "sites": [["Ni", "4c", 0.0408, 0.25, 0.2007], ["Ni", "4c", 0.1664, 0.25, 0.561], ["Si", "4c", 0.2172, 0.25, 0.8845]], "relaxed_in": "r²SCANh", "starting_structure": "a measured one from the Crystallography Open Database", "before_relaxation": {"space_group": "Pnma", "cell": {"a": 4.99, "b": 3.72, "c": 7.06}, "sites": [["Ni", "4c", 0.042, 0.25, 0.203], ["Ni", "4c", 0.175, 0.25, 0.563], ["Si", "4c", 0.237, 0.25, 0.886]]}}, "measured": ["Measured at an unlisted temperature: a = 4.990 Å, b = 3.720 Å and c = 7.060 Å (Toman, Acta Crystallographica 5, 329, 1952; COD 2310985). The relaxed volume is 3.1% smaller. In the measured cell, the relaxed fractional coordinates put every atom within 0.10 Å of its measured place."], "notes_on_the_results": {"notes": ["Relaxed Ni₂Si: space group Pnma, 12 atoms in the primitive cell, 10.58 Å³ per atom, 7.61 g/cm³", "Neighbours: Ni1 has 5 Si (2 at 2.31, 1 at 2.37 and 2 at 2.54 Å) and 8 Ni at 2.53 to 2.67 Å. Ni2 has 5 Si (4 at 2.26 to 2.28 and 1 at 2.79 Å) and 8 Ni at 2.53 to 2.67 Å. Si has 10 Ni at 2.26 to 2.79 Å. The shortest Si–Si distance is 3.13 Å.", "Formation energy: −0.554 eV per atom, from ferromagnetic fcc Ni (space group Fm-3m) and Si (space group Fd-3m).", "Magnetism: no moments. No lower state with moments came from a search in r²SCAN, or from a start with high spins in r²SCANh.", "r²SCAN had relaxed the crystal to 10.65 Å³ per atom.", "Band gap (r²SCANh): none, so it is a metal."]}, "run_times": {"this_calculation": ["r²SCAN single point, 7 runs (12 atoms): from 8 s (240 k-points, light settings) to 64 s (240 k-points, spin-polarised, light settings) on 4 vCPUs, summing to 3.8 min.", "r²SCAN relaxation (12 atoms, 288 k-points, 6 steps): 31 s on 16 vCPUs (AMD EPYC).", "r²SCANh single point, 3 runs (12 atoms, 108 k-points): from 55 s to 2.0 min (spin-polarised) on 16 vCPUs (AMD EPYC), summing to 4.8 min.", "r²SCANh relaxation (12 atoms, 108 k-points, 10 steps): 7.3 min on 16 vCPUs (AMD EPYC).", "Together these used 3.6 vCPU-hours."]}}